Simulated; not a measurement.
{"material": "TiN on In₂AsP(001)", "family": "semiconductors under one contact", "design": {"semiconductor": "In2AsP", "face": "(001)", "contact": "TiN"}, "name": "TiN on In₂AsP(001)", "semiconductor": "In2AsP", "semiconductor_face": "(001)", "contact": "TiN", "contact_structure": "rock salt", "contact_space_group": "Fm-3m", "spin": "none, so any magnetic order is left out", "terminating_element": null, "segregated_element": null, "method": "Periodic cells of alternating semiconductor and contact, each with two interfaces and its own orientation of the contact, which takes the strain. The learned potential PET-MAD chose each cell's endings and arrangement. Our DFT code then relaxed all but the semiconductor's middle in r²SCAN (PAW, 480 eV). A barrier joins r²SCAN's Fermi level to the bulk's HSE06 band edges through the electrostatic potential in that middle, with spin–orbit coupling in the valence edge. It and the interface energy are means of the cell's two interfaces. The interface energy is against the bulk semiconductor and the strained contact, whose strain energy is the learned potential's, at the chemical potentials given, which are in the middle of any range that is left free, and against the pure element for any added atoms. That with no reservoir has each cell at the potentials that favour it least, of those that the two crystals allow with the difference between the two mixed elements held as given. A relaxation has settled once its forces are under 0.12 eV/Å and the next step promises under 0.03 eV, or once they are under 0.35 eV/Å and two steps have gained under 0.03 eV.", "check_against_measurements": {"summary": "The calculated electron barriers were compared with 84 published values, for cleanly laid metals and a few silicides on 16 semiconductors, and their difference between two semiconductors under one contact was 0.42 eV off (root mean square), or 0.38 eV without two partly finished cases. Diamond, SiC, GaN and ZnO were then set aside, as their barriers had been 0.6 to 1.2 eV off in separate checks of changing the contact, and on the other eleven it was 0.30 eV off, against 0.58 eV for predicting none, with barriers that were 0.16 eV too low on average, and nearly 0.4 eV on ZnS, ZnTe and CdTe. The difference between two contacts on one III–V crystal was worse than predicting none, and so was that between two nitrides or other such compounds on Si or Ge. On Ge, counting a later comparison, six of the seven contacts that were calculated under 0.35 eV measure 0.49 to 0.60. The ordered alloys, InAs, GaSb, AlSb, AlP, BP, BAs, BeTe, CdSe, the polar faces of CdS, compound contacts on any of these but Si and Ge, hole barriers, interface energies and the effect of changing the face are unchecked.", "properties": {"electron barrier": {"bar": "missed, with an error in a change of 0.42 eV, against a bar of 0.40 and 1.50 for predicting no change, once two partly finished cases are counted", "least_change_taken_as_resolved": "0.45 eV"}}, "failed": {"a barrier's change between two contacts on one III–V crystal": "an error in a change of 0.22 eV, against a bar of 0.40 and 0.17 for predicting no change", "a barrier's change between two nitrides or other such compounds on Si or Ge": "an error in a change of 0.36 eV, against a bar of 0.40 and 0.26 for predicting no change"}}, "notes": ["arsenic's chemical potential is against its layers as r²SCAN relaxed them, which lie much further apart than in grey arsenic", "every interface is clean and at 0 K; the search lets the outer 3 to 4 Å of each crystal mix, which for a reactive metal can take up most or all of the contact, as that may be only 11 Å thick", "the search is short and can miss the lowest arrangement, and the barriers have no image lowering or band bending", "the k-mesh is shifted to leave out the zone's centre, so states at a band's very edge aren't sampled; a negative barrier means that the Fermi level lies in the band, and its size is rough", "VASP supplied the band edges' small steps from the k-mesh to the true extrema, and the spin–orbit shift", "the two mixed elements' chemical potentials differ as the energies of formation of InAs and InP do, or as nearly as the contact allows", "In₂AsP is an ordered crystal, which stands for the alloy with equal parts"], "caution": "Some of these results are doubtful; see the notes after them.", "electron_barrier_eV": -0.09, "hole_barrier_eV": 0.84, "hse06_band_gap_eV": 0.75, "interface_energy_J_per_m2": 1.51, "interface_energy_with_no_reservoir_J_per_m2": 1.87, "values_are": "means over the cells", "cells_without_a_result": 0, "barrier_standard_error_eV": 0.1, "barrier_standard_error_is": "from the 0.14 eV by which such a contact's cells usually scatter", "chemical_potentials_against_the_elements_eV": {"In": -0.37, "As": -0.39, "P": -0.37, "Ti": -1.95, "N": -1.95}, "cells": [{"contact_face": "(100)", "contact_strains_percent": [0.4, 0.4], "area_angstrom2": 36.1, "formula": "As10In16N28P8Ti28", "electron_barrier_eV": -0.14, "hole_barrier_eV": 0.89, "interface_energy_J_per_m2": 1.55, "k_mesh": [4, 4, 1], "largest_force_eV_per_angstrom": 0.092, "relaxation_settled": true, "thickest_mixed_layer_angstrom": 0.0, "contact_atoms": 56, "contact_atoms_over_3.6_angstrom_from_the_semiconductors": 46, "structure_from_the_learned_potential": {"lattice_angstrom": [[4.247, 4.248, 0.0], [-4.247, 4.248, 0.0], [2.12, 2.106, 42.065]], "species": ["N", "N", "N", "Ti", "N", "Ti", "Ti", "Ti", "Ti", "Ti", "N", "Ti", "Ti", "N", "N", "N", "As", "As", "In", "In", "P", "P", "In", "In", "As", "As", "In", "In", "P", "P", "In", "In", "As", "As", "In", "In", "P", "P", "In", "In", "As", "As", "In", "In", "P", "P", "In", "In", "As", "As", "N", "N", "N", "Ti", "Ti", "N", "Ti", "Ti", "Ti", "Ti", "Ti", "N", "Ti", "N", "N", "N", "N", "N", "N", "N", "Ti", "Ti", "Ti", "Ti", "N", "N", "N", "N", "Ti", "Ti", "Ti", "Ti", "N", "N", "N", "N", "Ti", "Ti", "Ti", "Ti"], "cartesian_positions_angstrom": [[-0.0, 6.372, -15.284], [-0.001, 2.132, -15.284], [-2.122, 4.253, -15.267], [4.244, 4.254, -15.329], [2.121, 4.253, -15.267], [-2.125, 2.129, -15.303], [-2.126, 6.378, -15.303], [-0.002, 4.253, -15.291], [0.0, 6.369, -13.289], [-0.001, 2.135, -13.288], [-4.247, 4.254, -13.266], [-2.149, 4.253, -13.169], [2.148, 4.252, -13.168], [-2.124, 6.379, -13.164], [-2.124, 2.131, -13.165], [0.001, 4.255, -13.104], [-2.95, 4.254, -10.499], [2.954, 4.254, -10.498], [2.124, 2.13, -8.983], [2.123, 6.377, -8.985], [0.0, 6.372, -7.501], [0.0, 2.124, -7.501], [0.0, 0.0, -6.048], [0.0, 4.248, -6.048], [2.124, 4.248, -4.501], [-2.124, 4.248, -4.501], [2.124, 2.124, -2.952], [2.124, 6.372, -2.952], [0.0, 6.372, -1.5], [0.0, 2.124, -1.5], [0.0, 0.0, -0.047], [0.0, 4.248, -0.047], [2.124, 4.248, 1.5], [-2.124, 4.248, 1.5], [2.124, 2.124, 3.048], [2.124, 6.372, 3.048], [0.0, 6.372, 4.501], [0.0, 2.124, 4.501], [0.0, 0.0, 5.954], [0.0, 4.248, 5.954], [2.124, 4.248, 7.501], [-2.124, 4.248, 7.501], [2.121, 2.124, 9.092], [2.121, 6.372, 9.006], [-0.079, 2.116, 10.51], [0.074, 6.365, 10.508], [-0.005, 4.24, 11.981], [4.241, 4.239, 11.984], [2.117, 3.402, 13.488], [-2.126, 5.072, 13.486], [2.115, 6.357, 16.095], [-0.009, 8.48, 16.157], [-0.009, 4.232, 16.156], [-2.132, 4.256, 16.164], [2.115, 4.206, 16.165], [-2.133, 6.356, 16.261], [-0.002, 6.354, 16.282], [-0.017, 2.106, 16.283], [2.113, 6.356, 18.283], [-0.01, 8.479, 18.296], [-0.011, 4.231, 18.296], [-2.132, 4.229, 18.26], [-2.134, 6.355, 18.324], [2.115, 4.234, 18.261], [-0.005, 6.355, 18.276], [-0.014, 2.106, 18.276], [-0.008, 4.232, 20.424], [-2.132, 6.356, 20.434], [2.116, 6.356, 20.417], [-0.008, 8.48, 20.424], [2.114, 4.236, 20.385], [-0.006, 6.357, 20.38], [-0.012, 2.109, 20.38], [-2.133, 4.23, 20.385], [-0.008, 2.109, 22.526], [-2.13, 4.232, 22.531], [2.117, 4.234, 22.531], [-0.006, 6.357, 22.526], [-2.132, 6.358, 22.53], [-0.008, 4.234, 22.53], [-0.008, 8.482, 22.53], [2.116, 6.358, 22.53], [-0.006, 8.482, 24.635], [2.118, 6.358, 24.64], [-2.13, 6.358, 24.626], [-0.006, 4.234, 24.635], [-2.131, 4.232, 24.681], [-0.01, 2.111, 24.675], [-0.004, 6.359, 24.676], [2.116, 4.238, 24.681]]}, "structure_relaxed_in_r2scan": {"lattice_angstrom": [[4.247, 4.248, 0.0], [-4.247, 4.248, 0.0], [2.119, 2.108, 41.982]], "species": ["N", "N", "N", "Ti", "N", "Ti", "Ti", "Ti", "Ti", "Ti", "N", "Ti", "Ti", "N", "N", "N", "As", "As", "In", "In", "P", "P", "In", "In", "As", "As", "In", "In", "P", "P", "In", "In", "As", "As", "In", "In", "P", "P", "In", "In", "As", "As", "In", "In", "P", "P", "In", "In", "As", "As", "N", "N", "N", "Ti", "Ti", "N", "Ti", "Ti", "Ti", "Ti", "Ti", "N", "Ti", "N", "N", "N", "N", "N", "N", "N", "Ti", "Ti", "Ti", "Ti", "N", "N", "N", "N", "Ti", "Ti", "Ti", "Ti", "N", "N", "N", "N", "Ti", "Ti", "Ti", "Ti"], "cartesian_positions_angstrom": [[-0.004, 6.368, -15.256], [-0.004, 2.129, -15.256], [-2.127, 4.249, -15.25], [4.244, 4.248, -15.292], [2.121, 4.249, -15.251], [-2.128, 2.125, -15.286], [-2.127, 6.372, -15.286], [-0.004, 4.249, -15.278], [-0.003, 6.353, -13.281], [-0.004, 2.144, -13.281], [-4.251, 4.249, -13.276], [-2.164, 4.248, -13.151], [2.157, 4.248, -13.151], [-2.127, 6.373, -13.192], [-2.127, 2.125, -13.192], [-0.003, 4.249, -13.139], [-2.962, 4.249, -10.472], [2.96, 4.248, -10.473], [2.124, 2.124, -8.982], [2.124, 6.373, -8.983], [0.0, 6.372, -7.501], [0.0, 2.124, -7.501], [0.0, 0.0, -6.048], [0.0, 4.248, -6.048], [2.124, 4.248, -4.501], [-2.124, 4.248, -4.501], [2.124, 2.124, -2.952], [2.124, 6.372, -2.952], [0.0, 6.372, -1.5], [0.0, 2.124, -1.5], [0.0, 0.0, -0.047], [0.0, 4.248, -0.047], [2.124, 4.248, 1.5], [-2.124, 4.248, 1.5], [2.124, 2.124, 3.048], [2.124, 6.372, 3.048], [0.0, 6.372, 4.501], [0.0, 2.124, 4.501], [0.0, 0.0, 5.954], [0.0, 4.248, 5.954], [2.124, 4.248, 7.501], [-2.124, 4.248, 7.501], [2.122, 2.123, 9.111], [2.122, 6.372, 9.008], [-0.087, 2.12, 10.511], [0.082, 6.369, 10.511], [-0.003, 4.244, 11.992], [4.244, 4.244, 11.993], [2.12, 3.397, 13.476], [-2.127, 5.084, 13.477], [2.116, 6.357, 16.157], [-0.008, 8.481, 16.207], [-0.008, 4.233, 16.207], [-2.131, 4.271, 16.168], [2.116, 4.196, 16.168], [-2.132, 6.358, 16.292], [0.012, 6.357, 16.299], [-0.027, 2.109, 16.299], [2.116, 6.357, 18.298], [-0.008, 8.482, 18.305], [-0.007, 4.234, 18.305], [-2.131, 4.234, 18.268], [-2.132, 6.357, 18.311], [2.116, 4.232, 18.269], [-0.003, 6.357, 18.275], [-0.012, 2.109, 18.275], [-0.008, 4.232, 20.407], [-2.131, 6.357, 20.411], [2.116, 6.357, 20.404], [-0.008, 8.48, 20.407], [2.116, 4.23, 20.411], [-0.005, 6.356, 20.377], [-0.01, 2.108, 20.377], [-2.131, 4.235, 20.411], [-0.012, 2.109, 22.496], [-2.132, 4.229, 22.509], [2.116, 4.236, 22.509], [-0.005, 6.356, 22.496], [-2.132, 6.356, 22.502], [-0.008, 4.233, 22.503], [-0.008, 8.481, 22.503], [2.116, 6.357, 22.503], [-0.008, 8.48, 24.597], [2.116, 6.356, 24.601], [-2.132, 6.356, 24.593], [-0.008, 4.232, 24.597], [-2.132, 4.23, 24.628], [-0.005, 2.108, 24.593], [-0.011, 6.356, 24.594], [2.116, 4.234, 24.628]]}}, {"contact_face": "(100)", "contact_strains_percent": [0.4, 0.4], "area_angstrom2": 90.2, "formula": "As26In45N68P25Ti70", "electron_barrier_eV": -0.04, "hole_barrier_eV": 0.79, "interface_energy_J_per_m2": 1.48, "rough_electron_barriers_at_the_semiconductors_upper_and_lower_faces_from_the_field_in_its_middle_eV": [0.08, -0.16], "k_mesh": [4, 4, 1], "largest_force_eV_per_angstrom": 0.114, "relaxation_settled": true, "thickest_mixed_layer_angstrom": 0.0, "contact_atoms": 138, "contact_atoms_over_3.6_angstrom_from_the_semiconductors": 99, "structure_from_the_learned_potential": {"lattice_angstrom": [[-8.495, 4.248, 0.0], [-4.247, -8.496, 0.0], [-3.297, 1.036, 44.622]], "species": ["Ti", "N", "N", "Ti", "N", "Ti", "N", "N", "N", "N", "N", "Ti", "Ti", "Ti", "N", "N", "Ti", "Ti", "Ti", "Ti", "Ti", "Ti", "Ti", "Ti", "N", "N", "Ti", "Ti", "Ti", "N", "Ti", "N", "N", "Ti", "N", "N", "Ti", "N", "P", "P", "P", "As", "P", "P", "In", "In", "In", "In", "In", "As", "As", "As", "As", "As", "In", "In", "In", "In", "In", "P", "P", "P", "P", "P", "In", "In", "In", "In", "In", "As", "As", "As", "As", "As", "In", "In", "In", "In", "In", "P", "P", "P", "P", "P", "In", "In", "In", "In", "In", "As", "As", "As", "As", "As", "In", "In", "In", "In", "In", "P", "P", "P", "P", "P", "In", "In", "In", "In", "In", "As", "As", "As", "As", "As", "In", "In", "In", "In", "In", "P", "P", "P", "P", "P", "In", "In", "In", "In", "In", "As", "As", "As", "As", "As", "N", "N", "N", "N", "Ti", "Ti", "Ti", "Ti", "Ti", "Ti", "N", "N", "N", "N", "N", "N", "Ti", "Ti", "Ti", "Ti", "Ti", "Ti", "N", "N", "Ti", "Ti", "N", "N", "Ti", "Ti", "Ti", "Ti", "N", "N", "Ti", "Ti", "N", "N", "N", "N", "N", "N", "N", "N", "N", "N", "N", "N", "N", "N", "Ti", "Ti", "Ti", "Ti", "Ti", "Ti", "Ti", "Ti", "Ti", "Ti", "N", "N", "N", "N", "N", "N", "N", "N", "N", "N", "Ti", "Ti", "Ti", "Ti", "Ti", "Ti", "Ti", "Ti", "Ti", "Ti", "N", "N", "N", "N", "N", "N", "N", "N", "N", "N", "Ti", "Ti", "Ti", "Ti", "Ti", "Ti", "Ti", "Ti", "Ti", "Ti"], "cartesian_positions_angstrom": [[-8.384, -6.352, -18.05], [-12.629, -4.229, -17.972], [-3.295, -2.536, -17.955], [-10.92, -2.93, -18.013], [-2.854, 0.438, -17.958], [-1.599, -1.283, -18.011], [-9.224, -1.679, -17.936], [-9.662, -4.653, -17.944], [-6.257, -2.109, -17.935], [-3.71, -5.511, -17.94], [-6.686, -5.08, -17.934], [-4.967, -3.83, -17.985], [-5.434, -6.757, -17.983], [-7.554, -0.39, -17.948], [-8.809, 1.296, -17.905], [-5.836, 0.864, -17.909], [-4.568, -0.803, -17.955], [-7.965, -3.391, -17.95], [-7.093, 2.534, -17.943], [-10.499, 0.017, -17.939], [-12.627, -4.201, -15.979], [-6.191, -2.202, -15.945], [-2.792, 0.386, -15.93], [-9.712, -4.596, -15.911], [-10.941, -2.996, -15.929], [-1.618, -1.198, -15.927], [-6.638, -5.066, -15.89], [-5.746, 0.934, -15.858], [-9.327, -1.743, -15.846], [-4.528, -0.822, -15.874], [-3.311, -2.538, -15.844], [-5.423, -6.797, -15.861], [-7.945, -3.435, -15.852], [-3.733, -5.54, -15.823], [-7.114, 2.633, -15.84], [-10.546, 0.022, -15.836], [-8.882, 1.434, -15.779], [-5.001, -3.846, -15.782], [-7.482, -0.404, -15.021], [-8.355, -6.339, -14.189], [-3.12, -2.162, -13.298], [-9.609, -2.1, -13.267], [-3.478, -6.294, -13.269], [-9.372, 2.068, -13.242], [-4.077, 0.078, -12.289], [-8.623, -4.399, -12.22], [-0.036, 0.016, -12.016], [-4.006, -4.196, -11.891], [-8.707, 0.018, -11.839], [-6.305, -0.027, -10.736], [-6.393, -4.206, -10.723], [-10.628, -4.426, -10.492], [-2.153, 0.176, -10.474], [-2.131, -4.243, -10.11], [-6.369, 1.985, -8.958], [-10.617, -2.28, -8.907], [-6.371, -6.22, -8.955], [-6.37, -2.116, -9.037], [-2.127, -1.967, -8.897], [-8.495, -6.372, -7.501], [-8.495, -2.124, -7.501], [-4.247, -6.372, -7.501], [-4.247, -2.124, -7.501], [-8.495, 2.124, -7.501], [-8.495, -4.248, -6.048], [-8.495, 0.0, -6.048], [-4.247, -4.248, -6.048], [-4.247, 0.0, -6.048], [0.0, 0.0, -6.048], [-10.618, -4.248, -4.501], [-10.618, 0.0, -4.501], [-6.371, -4.248, -4.501], [-6.371, 0.0, -4.501], [-2.124, 0.0, -4.501], [-6.371, 2.124, -2.952], [-10.618, -2.124, -2.952], [-6.371, -6.372, -2.952], [-6.371, -2.124, -2.952], [-2.124, -2.124, -2.952], [-8.495, -6.372, -1.5], [-8.495, -2.124, -1.5], [-4.247, -6.372, -1.5], [-4.247, -2.124, -1.5], [-8.495, 2.124, -1.5], [-8.495, -4.248, -0.047], [-8.495, 0.0, -0.047], [-4.247, -4.248, -0.047], [-4.247, 0.0, -0.047], [0.0, 0.0, -0.047], [-10.618, -4.248, 1.5], [-10.618, 0.0, 1.5], [-6.371, -4.248, 1.5], [-6.371, 0.0, 1.5], [-2.124, 0.0, 1.5], [-6.371, 2.124, 3.048], [-10.618, -2.124, 3.048], [-6.371, -6.372, 3.048], [-6.371, -2.124, 3.048], [-2.124, -2.124, 3.048], [-8.495, -6.372, 4.501], [-8.495, -2.124, 4.501], [-4.247, -6.372, 4.501], [-4.247, -2.124, 4.501], [-8.495, 2.124, 4.501], [-8.495, -4.248, 5.954], [-8.495, 0.0, 5.954], [-4.247, -4.248, 5.954], [-4.247, 0.0, 5.954], [0.0, 0.0, 5.954], [-10.618, -4.248, 7.501], [-10.618, 0.0, 7.501], [-6.371, -4.248, 7.501], [-6.371, 0.0, 7.501], [-2.124, 0.0, 7.501], [-6.517, 2.129, 9.054], [-10.545, -2.122, 9.016], [-6.446, -6.373, 9.016], [-6.228, -2.13, 9.054], [-2.124, -2.124, 9.109], [-4.248, -6.376, 10.335], [-4.371, 2.089, 10.396], [-8.373, -2.1, 10.397], [-4.177, -2.168, 10.687], [-8.566, 2.161, 10.689], [-8.494, -4.254, 11.768], [-4.337, 0.088, 12.018], [-4.221, -4.442, 11.999], [-8.412, -0.098, 12.018], [-4.278, -8.31, 12.0], [-10.502, -3.532, 13.368], [-6.486, -4.983, 13.37], [-10.501, -1.057, 13.442], [-2.245, 1.036, 13.443], [-6.374, -0.008, 13.664], [-8.277, -2.756, 15.979], [-8.72, -5.76, 15.979], [-7.454, 3.149, 16.03], [-5.296, -3.168, 16.033], [-6.17, 1.456, 16.008], [-6.583, -1.473, 16.011], [-10.009, -4.046, 16.031], [-6.989, -4.468, 16.031], [-3.147, 1.037, 16.07], [-9.605, -1.057, 16.073], [-2.354, -3.582, 16.102], [-1.901, -0.686, 16.102], [-7.937, 0.208, 16.104], [-4.814, -0.229, 16.104], [-11.299, -2.351, 16.137], [-5.698, -6.164, 16.137], [-4.468, -7.875, 16.185], [-4.036, -4.891, 16.186], [-3.607, -1.922, 16.227], [-9.144, 1.899, 16.228], [-8.286, -2.774, 18.143], [-8.716, -5.742, 18.142], [-6.161, 1.468, 18.126], [-6.589, -1.49, 18.128], [-7.399, 3.163, 18.188], [-5.355, -3.184, 18.189], [-7.02, -4.469, 18.13], [-9.977, -4.048, 18.131], [-7.858, 0.178, 18.196], [-4.895, -0.198, 18.194], [-11.245, -2.36, 18.214], [-5.756, -6.157, 18.212], [-3.185, 1.06, 18.154], [-9.565, -1.081, 18.158], [-1.924, -0.633, 18.233], [-2.335, -3.637, 18.235], [-4.46, -7.877, 18.184], [-4.043, -4.889, 18.185], [-3.62, -1.924, 18.2], [-9.13, 1.902, 18.201], [-11.257, -2.349, 20.329], [-8.286, -2.772, 20.298], [-5.317, -3.195, 20.316], [-2.339, -3.622, 20.344], [-7.432, 3.173, 20.317], [-8.711, -5.744, 20.294], [-5.738, -6.168, 20.325], [-7.86, 0.2, 20.319], [-4.89, -0.222, 20.315], [-1.915, -0.648, 20.336], [-6.162, 1.479, 20.27], [-3.191, 1.057, 20.28], [-4.462, -7.872, 20.289], [-9.982, -4.048, 20.262], [-6.592, -1.497, 20.272], [-3.617, -1.921, 20.291], [-9.134, 1.901, 20.292], [-7.018, -4.465, 20.262], [-4.041, -4.891, 20.29], [-9.561, -1.076, 20.285], [-9.982, -4.045, 22.416], [-7.012, -4.469, 22.412], [-4.037, -4.894, 22.432], [-9.558, -1.073, 22.433], [-6.161, 1.477, 22.413], [-3.189, 1.052, 22.416], [-4.461, -7.87, 22.427], [-6.587, -1.498, 22.414], [-3.613, -1.923, 22.436], [-9.133, 1.9, 22.438], [-4.889, -0.222, 22.419], [-1.916, -0.647, 22.43], [-7.435, 3.177, 22.426], [-8.71, -5.742, 22.412], [-5.315, -3.194, 22.423], [-2.34, -3.621, 22.445], [-7.862, 0.201, 22.423], [-5.738, -6.168, 22.422], [-11.257, -2.344, 22.426], [-8.285, -2.769, 22.419], [-8.709, -5.743, 24.52], [-5.735, -6.167, 24.513], [-11.255, -2.346, 24.54], [-8.285, -2.771, 24.525], [-4.887, -0.223, 24.513], [-1.913, -0.648, 24.546], [-7.435, 3.176, 24.522], [-5.31, -3.195, 24.539], [-2.336, -3.62, 24.567], [-7.86, 0.202, 24.537], [-3.615, -1.922, 24.585], [-9.141, 1.903, 24.591], [-6.161, 1.478, 24.557], [-3.19, 1.055, 24.55], [-4.038, -4.888, 24.578], [-9.559, -1.07, 24.587], [-6.586, -1.501, 24.557], [-4.463, -7.865, 24.566], [-9.979, -4.043, 24.569], [-7.012, -4.465, 24.559]]}, "structure_relaxed_in_r2scan": {"lattice_angstrom": [[-8.495, 4.248, 0.0], [-4.247, -8.496, 0.0], [-3.3, 1.035, 44.594]], "species": ["Ti", "N", "N", "Ti", "N", "Ti", "N", "N", "N", "N", "N", "Ti", "Ti", "Ti", "N", "N", "Ti", "Ti", "Ti", "Ti", "Ti", "Ti", "Ti", "Ti", "N", "N", "Ti", "Ti", "Ti", "N", "Ti", "N", "N", "Ti", "N", "N", "Ti", "N", "P", "P", "P", "As", "P", "P", "In", "In", "In", "In", "In", "As", "As", "As", "As", "As", "In", "In", "In", "In", "In", "P", "P", "P", "P", "P", "In", "In", "In", "In", "In", "As", "As", "As", "As", "As", "In", "In", "In", "In", "In", "P", "P", "P", "P", "P", "In", "In", "In", "In", "In", "As", "As", "As", "As", "As", "In", "In", "In", "In", "In", "P", "P", "P", "P", "P", "In", "In", "In", "In", "In", "As", "As", "As", "As", "As", "In", "In", "In", "In", "In", "P", "P", "P", "P", "P", "In", "In", "In", "In", "In", "As", "As", "As", "As", "As", "N", "N", "N", "N", "Ti", "Ti", "Ti", "Ti", "Ti", "Ti", "N", "N", "N", "N", "N", "N", "Ti", "Ti", "Ti", "Ti", "Ti", "Ti", "N", "N", "Ti", "Ti", "N", "N", "Ti", "Ti", "Ti", "Ti", "N", "N", "Ti", "Ti", "N", "N", "N", "N", "N", "N", "N", "N", "N", "N", "N", "N", "N", "N", "Ti", "Ti", "Ti", "Ti", "Ti", "Ti", "Ti", "Ti", "Ti", "Ti", "N", "N", "N", "N", "N", "N", "N", "N", "N", "N", "Ti", "Ti", "Ti", "Ti", "Ti", "Ti", "Ti", "Ti", "Ti", "Ti", "N", "N", "N", "N", "N", "N", "N", "N", "N", "N", "Ti", "Ti", "Ti", "Ti", "Ti", "Ti", "Ti", "Ti", "Ti", "Ti"], "cartesian_positions_angstrom": [[-8.38, -6.35, -18.053], [-12.628, -4.226, -17.961], [-3.301, -2.539, -17.954], [-10.906, -2.91, -18.005], [-2.854, 0.437, -17.946], [-1.607, -1.3, -18.008], [-9.223, -1.676, -17.936], [-9.664, -4.652, -17.938], [-6.254, -2.11, -17.921], [-3.709, -5.514, -17.946], [-6.686, -5.08, -17.926], [-4.958, -3.838, -17.988], [-5.436, -6.756, -17.996], [-7.568, -0.386, -17.968], [-8.811, 1.301, -17.914], [-5.834, 0.866, -17.896], [-4.558, -0.804, -17.966], [-7.957, -3.398, -17.962], [-7.095, 2.532, -17.974], [-10.498, 0.02, -17.953], [-12.62, -4.201, -15.981], [-6.188, -2.21, -15.937], [-2.794, 0.376, -15.928], [-9.711, -4.595, -15.914], [-10.943, -3.007, -15.932], [-1.616, -1.197, -15.927], [-6.629, -5.075, -15.877], [-5.741, 0.944, -15.838], [-9.328, -1.746, -15.86], [-4.525, -0.815, -15.902], [-3.314, -2.54, -15.849], [-5.433, -6.798, -15.88], [-7.949, -3.453, -15.875], [-3.733, -5.552, -15.841], [-7.102, 2.625, -15.869], [-10.548, 0.018, -15.865], [-8.879, 1.443, -15.798], [-4.998, -3.85, -15.792], [-7.49, -0.405, -15.003], [-8.348, -6.348, -14.194], [-3.108, -2.161, -13.302], [-9.616, -2.096, -13.262], [-3.48, -6.302, -13.28], [-9.367, 2.071, -13.252], [-4.07, 0.091, -12.3], [-8.632, -4.411, -12.245], [-0.036, 0.015, -12.013], [-4.003, -4.2, -11.881], [-8.703, 0.018, -11.84], [-6.301, -0.036, -10.723], [-6.4, -4.193, -10.718], [-10.629, -4.426, -10.492], [-2.151, 0.167, -10.468], [-2.128, -4.246, -10.1], [-6.37, 1.977, -8.963], [-10.617, -2.288, -8.911], [-6.368, -6.217, -8.965], [-6.371, -2.114, -9.038], [-2.127, -1.967, -8.898], [-8.495, -6.372, -7.501], [-8.495, -2.124, -7.501], [-4.247, -6.372, -7.501], [-4.247, -2.124, -7.501], [-8.495, 2.124, -7.501], [-8.495, -4.248, -6.048], [-8.495, 0.0, -6.048], [-4.247, -4.248, -6.048], [-4.247, 0.0, -6.048], [0.0, 0.0, -6.048], [-10.618, -4.248, -4.501], [-10.618, 0.0, -4.501], [-6.371, -4.248, -4.501], [-6.371, 0.0, -4.501], [-2.124, 0.0, -4.501], [-6.371, 2.124, -2.952], [-10.618, -2.124, -2.952], [-6.371, -6.372, -2.952], [-6.371, -2.124, -2.952], [-2.124, -2.124, -2.952], [-8.495, -6.372, -1.5], [-8.495, -2.124, -1.5], [-4.247, -6.372, -1.5], [-4.247, -2.124, -1.5], [-8.495, 2.124, -1.5], [-8.495, -4.248, -0.047], [-8.495, 0.0, -0.047], [-4.247, -4.248, -0.047], [-4.247, 0.0, -0.047], [0.0, 0.0, -0.047], [-10.618, -4.248, 1.5], [-10.618, 0.0, 1.5], [-6.371, -4.248, 1.5], [-6.371, 0.0, 1.5], [-2.124, 0.0, 1.5], [-6.371, 2.124, 3.048], [-10.618, -2.124, 3.048], [-6.371, -6.372, 3.048], [-6.371, -2.124, 3.048], [-2.124, -2.124, 3.048], [-8.495, -6.372, 4.501], [-8.495, -2.124, 4.501], [-4.247, -6.372, 4.501], [-4.247, -2.124, 4.501], [-8.495, 2.124, 4.501], [-8.495, -4.248, 5.954], [-8.495, 0.0, 5.954], [-4.247, -4.248, 5.954], [-4.247, 0.0, 5.954], [0.0, 0.0, 5.954], [-10.618, -4.248, 7.501], [-10.618, 0.0, 7.501], [-6.371, -4.248, 7.501], [-6.371, 0.0, 7.501], [-2.124, 0.0, 7.501], [-6.519, 2.129, 9.063], [-10.543, -2.123, 9.026], [-6.448, -6.373, 9.026], [-6.225, -2.13, 9.063], [-2.125, -2.124, 9.114], [-4.248, -6.376, 10.35], [-4.373, 2.098, 10.408], [-8.371, -2.107, 10.408], [-4.178, -2.155, 10.691], [-8.567, 2.147, 10.69], [-8.496, -4.253, 11.797], [-4.332, 0.104, 12.044], [-4.222, -4.434, 12.002], [-8.416, -0.114, 12.043], [-4.275, -8.318, 12.002], [-10.52, -3.544, 13.37], [-6.472, -4.966, 13.371], [-10.526, -1.061, 13.458], [-2.219, 1.047, 13.458], [-6.375, -0.007, 13.679], [-8.28, -2.76, 16.015], [-8.716, -5.755, 16.014], [-7.453, 3.155, 16.052], [-5.299, -3.172, 16.057], [-6.153, 1.467, 16.022], [-6.595, -1.483, 16.017], [-10.015, -4.043, 16.034], [-6.989, -4.469, 16.029], [-3.146, 1.032, 16.068], [-9.606, -1.045, 16.067], [-2.352, -3.583, 16.116], [-1.904, -0.682, 16.12], [-7.928, 0.208, 16.132], [-4.824, -0.227, 16.128], [-11.295, -2.351, 16.161], [-5.703, -6.162, 16.16], [-4.475, -7.87, 16.171], [-4.029, -4.896, 16.173], [-3.615, -1.926, 16.21], [-9.135, 1.907, 16.211], [-8.299, -2.771, 18.165], [-8.703, -5.74, 18.171], [-6.161, 1.476, 18.133], [-6.591, -1.496, 18.135], [-7.392, 3.163, 18.199], [-5.36, -3.179, 18.201], [-7.019, -4.462, 18.144], [-9.978, -4.051, 18.142], [-7.851, 0.166, 18.2], [-4.897, -0.187, 18.192], [-11.236, -2.363, 18.216], [-5.761, -6.153, 18.209], [-3.189, 1.06, 18.159], [-9.563, -1.077, 18.159], [-1.93, -0.623, 18.233], [-2.327, -3.642, 18.228], [-4.459, -7.873, 18.167], [-4.043, -4.889, 18.17], [-3.622, -1.922, 18.182], [-9.129, 1.905, 18.182], [-11.26, -2.346, 20.319], [-8.288, -2.77, 20.297], [-5.317, -3.192, 20.305], [-2.34, -3.622, 20.33], [-7.433, 3.174, 20.317], [-8.713, -5.744, 20.297], [-5.738, -6.168, 20.311], [-7.861, 0.202, 20.307], [-4.889, -0.22, 20.302], [-1.914, -0.647, 20.325], [-6.167, 1.478, 20.286], [-3.189, 1.057, 20.294], [-4.456, -7.875, 20.283], [-9.98, -4.048, 20.274], [-6.582, -1.494, 20.296], [-3.618, -1.926, 20.278], [-9.133, 1.903, 20.276], [-7.017, -4.465, 20.289], [-4.045, -4.885, 20.28], [-9.564, -1.076, 20.294], [-9.982, -4.046, 22.409], [-7.011, -4.463, 22.406], [-4.04, -4.891, 22.412], [-9.561, -1.072, 22.425], [-6.162, 1.478, 22.408], [-3.19, 1.052, 22.413], [-4.461, -7.868, 22.411], [-6.59, -1.497, 22.411], [-3.618, -1.924, 22.41], [-9.136, 1.903, 22.408], [-4.887, -0.22, 22.404], [-1.919, -0.646, 22.417], [-7.439, 3.176, 22.422], [-8.7, -5.744, 22.41], [-5.317, -3.198, 22.406], [-2.338, -3.621, 22.415], [-7.87, 0.195, 22.412], [-5.741, -6.169, 22.401], [-11.256, -2.337, 22.415], [-8.287, -2.766, 22.405], [-8.708, -5.746, 24.502], [-5.737, -6.167, 24.495], [-11.259, -2.345, 24.516], [-8.289, -2.769, 24.506], [-4.889, -0.223, 24.496], [-1.915, -0.644, 24.514], [-7.439, 3.173, 24.506], [-5.312, -3.196, 24.521], [-2.336, -3.621, 24.536], [-7.861, 0.2, 24.513], [-3.611, -1.919, 24.554], [-9.136, 1.904, 24.543], [-6.162, 1.478, 24.534], [-3.192, 1.048, 24.526], [-4.032, -4.891, 24.553], [-9.558, -1.075, 24.563], [-6.585, -1.494, 24.528], [-4.461, -7.873, 24.536], [-9.988, -4.048, 24.541], [-7.018, -4.465, 24.523]]}}], "notes_on_the_results": {"notes": ["in cells 1 and 2 the two interfaces together are rich in the semiconductor's anions, as the search could choose among a face's endings and add atoms; a real contact with fewer to draw on could have another barrier", "at electron barriers under 0.10 eV the Fermi level is inside r²SCAN's own conduction band, whose electrons may hold the barrier up", "the search could add or remove atoms at the chemical potentials given, as if from a reservoir, and the interface energy includes what that gained; had the two crystals been their only source, with pure elements left over or the alloy's proportions shifted, the same cells would give 1.87 J/m², or less if those elements reacted in turn", "along (001) this ordered alloy is a stack of pure planes, and the search tried only three of each face's four endings, so which parent compound's layer meets the contact, and a surplus of up to a plane, may come from that limit or from only a slight preference"]}, "run_times": ["structure search with the learned potential PET-MAD, 2 runs (90 to 234 atoms): 410 to 1,057 s each on 16 vCPUs (AMD EPYC).", "r²SCAN relaxation in our DFT code (90 atoms): 61 s on 16 vCPUs (AMD EPYC).", "r²SCAN single point in our DFT code (90 atoms): 290 s on 16 vCPUs (Intel Xeon).", "r²SCAN relaxation in our DFT code (234 atoms): 172 s on 60 vCPUs (Intel Xeon).", "r²SCAN single point in our DFT code (234 atoms): 253 s on 60 vCPUs (Intel Xeon)."]}